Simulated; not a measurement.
{"formula": "C42H18F8O4", "space_group": "P-1", "property": "spin–orbit splittings at the band edges", "method": {"name": "r²SCAN with spin–orbit coupling", "program": "dft", "known_error": "In our tests on 11 semiconductors with no atom heavier than tellurium, r²SCAN's split-off energies were typically 5% under the measured ones (in Carrier and Wei, arXiv:cond-mat/0403409), while its gaps are usually too narrow, and its spin splittings have had only one test against measurement (Sakano et al., arXiv:1205.3005)."}, "notes": ["The bands, and so the gap, were made self-consistent with spin–orbit coupling, with no atom moved.", "The crystal has an inversion, which with time reversal keeps every level twofold, so no band's spins are split.", "Coordinates of k are in the reciprocal axes of the conventional cell."], "caution": "The crystal's structure or ground state is in some doubt; see the notes after the results.", "structure": {"cell": {"a": 8.173, "b": 9.659, "c": 10.153, "alpha": 70.92, "beta": 81.36, "gamma": 71.35}, "sites": [["C", "2i", 0.0081, 0.2234, 0.3547], ["C", "2i", 0.0367, 0.4243, 0.1418], ["C", "2i", 0.065, 0.6254, 0.9275], ["C", "2i", 0.072, 0.344, 0.284], ["C", "2i", 0.0947, 0.8239, 0.7128], ["C", "2i", 0.0987, 0.5488, 0.0679], ["C", "2i", 0.1292, 0.7508, 0.8504], ["C", "2i", 0.2287, 0.292, 0.7079], ["C", "2i", 0.2308, 0.1018, 0.94], ["C", "2i", 0.232, 0.9101, 0.171], ["C", "2i", 0.2729, 0.4184, 0.6212], ["C", "2i", 0.2774, 0.2291, 0.8475], ["C", "2i", 0.2795, 0.0457, 0.076], ["C", "2i", 0.2788, 0.8596, 0.3169], ["C", "2i", 0.373, 0.4847, 0.669], ["C", "2i", 0.3715, 0.9254, 0.3632], ["C", "2i", 0.3771, 0.2986, 0.8966], ["C", "2i", 0.3774, 0.1154, 0.1246], ["C", "2i", 0.4239, 0.4256, 0.8034], ["C", "2i", 0.4249, 0.2398, 0.0358], ["C", "2i", 0.4322, 0.0539, 0.2701], ["H", "2i", 0.0367, 0.1634, 0.4632], ["H", "2i", 0.1477, 0.9177, 0.6556], ["H", "2i", 0.1516, 0.3797, 0.3353], ["H", "2i", 0.1725, 0.5885, 0.1205], ["H", "2i", 0.1537, 0.049, 0.9052], ["H", "2i", 0.2052, 0.788, 0.9034], ["H", "2i", 0.2362, 0.7634, 0.3846], ["H", "2i", 0.408, 0.8869, 0.4707], ["H", "2i", 0.499, 0.2922, 0.0742], ["O", "2i", 0.1595, 0.839, 0.1307], ["O", "2i", 0.4728, 0.895, 0.6882], ["F", "2i", 0.1357, 0.2305, 0.6586], ["F", "2i", 0.2224, 0.4817, 0.4908], ["F", "2i", 0.4158, 0.6057, 0.5817], ["F", "2i", 0.483, 0.5083, 0.1533]], "relaxed_in": "r²SCAN+rVV10", "starting_structure": "a measured one from the Crystallography Open Database"}, "values": {"r²SCAN_gap_without_the_coupling_eV": 1.11, "r²SCAN_gap_with_the_coupling_eV": 1.11, "valence_top_at": "zone-boundary point k = (0.5, 0.5, 0.5)", "conduction_bottom_at": "zone-boundary point k = (0, 0.5, 0)", "valence_spin_splitting_meV": 0, "valence_spin_splitting_coefficient_α_eV_Å": 0, "conduction_spin_splitting_meV": 0, "conduction_spin_splitting_coefficient_α_eV_Å": 0}, "ground_state": {"method": "r²SCAN+rVV10", "program": "dft", "energy_above_hull_meV_per_atom": 314, "magnetic_order": "none"}, "notes_on_the_results": {"notes": ["Without the coupling, neither edge is a threefold level that lies clear of the other bands, so no split-off energy is given.", "The remaining notes are on the crystal's structure and ground state.", "Its volume ends 6% smaller than in the measured structure from which it began. The calculation leaves out thermal and zero-point expansion.", "In our tests on crystals of molecules, so narrow a gap in r²SCAN+rVV10 was typically 25 to 40% narrower than HSE06's, which may itself be too narrow."]}, "run_times": {"this_property": ["r²SCAN single point, 2 runs (72 atoms): 18 s (18 k-points) and 45 s (60 k-points) on 16 vCPUs (Intel Xeon).", "r²SCAN single point with band energies, 2 runs (72 atoms, 18 k-points): 18 s (bands at 30 k-points) and 51 s (bands at 69 k-points) on 16 vCPUs (Intel Xeon).", "r²SCAN+SOC single point with band energies (72 atoms, 18 k-points, with a search for the band edges over many further k-points): 60 s on 16 vCPUs (Intel Xeon).", "Together these used 51 vCPU-minutes."]}}